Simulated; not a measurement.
{"material": "YIr₂ on SiGe(110)", "family": "metallic compounds on silicon and germanium", "design": {"semiconductor": "SiGe", "face": "(110)", "contact": "YIr2"}, "name": "YIr₂ on SiGe(110)", "semiconductor": "SiGe", "semiconductor_face": "(110)", "contact": "YIr2", "contact_structure": "relaxed from COD 2310885", "contact_space_group": "Fd-3m", "spin": "none, so any magnetic order is left out", "terminating_element": null, "segregated_element": null, "method": "Periodic cells of alternating semiconductor and contact, each with two interfaces and its own orientation of the contact, which takes the strain. The learned potential PET-MAD chose each cell's endings and arrangement. Our DFT code then relaxed all but the semiconductor's middle in r²SCAN (PAW, 480 eV). A barrier joins r²SCAN's Fermi level to the bulk's HSE06 band edges through the electrostatic potential in that middle, with spin–orbit coupling in the valence edge. It and the interface energy are means of the cell's two interfaces. The interface energy is against the bulk semiconductor and the strained contact, whose strain energy is the learned potential's, at the chemical potentials given, which are in the middle of any range that is left free, and against the pure element for any added atoms. That with no reservoir has each cell at the potentials that favour it least, of those that the two crystals allow. A relaxation has settled once its forces are under 0.12 eV/Å and the next step promises under 0.03 eV, or once they are under 0.35 eV/Å and two steps have gained under 0.03 eV.", "check_against_measurements": {"summary": "This method failed its comparison with measurements on such contacts. Against published barriers of 12 compound contacts on Si and Ge, half of them sputtered nitrides and most with one reading, it was 0.30 eV off (root mean square). The difference between two contacts was 0.36 eV off, which is worse than the 0.26 eV of predicting none, and had the right sign in only 7 of 18 pairs that differ by 0.2 eV or more. Three of the nitrides, including the worst miss, had an amorphous layer at the interface, which the calculation lacks, but it fails without them too. SiGe and interface energies are unchecked. So these values are this method's, and aren't known to be a real contact's.", "properties": {}}, "notes": ["every interface is clean and at 0 K; the search lets the outer 3 to 4 Å of each crystal mix, which for a reactive metal can take up most or all of the contact, as that may be only 11 Å thick", "the search is short and can miss the lowest arrangement, and the barriers have no image lowering or band bending", "the k-mesh is shifted to leave out the zone's centre, so states at a band's very edge aren't sampled; a negative barrier means that the Fermi level lies in the band, and its size is rough", "VASP supplied the band edges' small steps from the k-mesh to the true extrema, and the spin–orbit shift", "SiGe is an ordered crystal, which stands for the alloy with equal parts"], "caution": "Some of these results are doubtful; see the notes after them.", "electron_barrier_eV": 0.62, "hole_barrier_eV": 0.42, "hse06_band_gap_eV": 1.03, "interface_energy_J_per_m2": 0.15, "interface_energy_with_no_reservoir_J_per_m2": 0.48, "values_are": "means over the cells", "cells_without_a_result": 0, "barrier_standard_error_eV": 0.08, "barrier_standard_error_is": "from the 0.14 eV by which such a contact's cells usually scatter", "chemical_potentials_against_the_elements_eV": {"Si": 0.01, "Ge": 0.01, "Y": -1.34, "Ir": -0.66}, "cells": [{"contact_face": "(100)", "contact_strains_percent": [4.0, -1.9], "area_angstrom2": 87.0, "formula": "Ge51Ir36Si52Y21", "electron_barrier_eV": 0.55, "hole_barrier_eV": 0.48, "interface_energy_J_per_m2": 0.18, "k_mesh": [4, 2, 1], "largest_force_eV_per_angstrom": 0.117, "relaxation_settled": true, "thickest_mixed_layer_angstrom": 3.0, "contact_atoms": 57, "contact_atoms_over_3.6_angstrom_from_the_semiconductors": 29, "structure_from_the_learned_potential": {"lattice_angstrom": [[-7.841, 0.0, 0.0], [-3.921, -11.089, 0.0], [2.129, 3.124, 36.752]], "species": ["Ir", "Ir", "Ir", "Ir", "Ir", "Ir", "Y", "Y", "Y", "Si", "Ir", "Si", "Ir", "Ir", "Ir", "Ir", "Y", "Y", "Ge", "Si", "Ge", "Ge", "Si", "Si", "Y", "Ge", "Si", "Ge", "Ge", "Ge", "Si", "Ge", "Si", "Si", "Si", "Ge", "Ge", "Ge", "Si", "Ge", "Si", "Si", "Si", "Si", "Si", "Ge", "Ge", "Ge", "Ge", "Si", "Si", "Si", "Si", "Ge", "Ge", "Ge", "Ge", "Si", "Si", "Si", "Si", "Ge", "Ge", "Ge", "Ge", "Si", "Si", "Si", "Si", "Ge", "Ge", "Ge", "Ge", "Si", "Si", "Si", "Si", "Ge", "Ge", "Ge", "Ge", "Si", "Si", "Si", "Si", "Ge", "Ge", "Ge", "Ge", "Si", "Si", "Si", "Si", "Ge", "Ge", "Ge", "Ge", "Ge", "Ge", "Si", "Si", "Si", "Ge", "Si", "Ge", "Si", "Ge", "Si", "Ge", "Si", "Ge", "Ge", "Si", "Ge", "Si", "Ir", "Ge", "Ge", "Si", "Si", "Si", "Y", "Y", "Y", "Ir", "Ir", "Ir", "Ir", "Ir", "Ir", "Y", "Y", "Y", "Ir", "Ir", "Ir", "Ir", "Ir", "Ir", "Y", "Y", "Y", "Ir", "Ir", "Ir", "Ir", "Ir", "Ir", "Y", "Y", "Y", "Ir", "Ir", "Ir", "Ir", "Ir", "Ir", "Y", "Y", "Y"], "cartesian_positions_angstrom": [[-6.242, -7.118, -15.818], [-10.127, -11.024, -15.631], [-2.27, -3.543, -15.5], [-4.176, -1.7, -15.474], [-8.205, -5.458, -15.449], [-4.405, -9.116, -15.438], [-7.103, -2.699, -14.766], [-3.17, -6.388, -14.744], [-7.11, -10.096, -14.77], [-4.112, -11.008, -13.998], [-10.115, -9.17, -13.766], [-5.566, -7.837, -13.725], [-1.961, -1.567, -13.627], [-6.083, -5.378, -13.542], [-7.931, -7.48, -13.562], [-4.076, -3.304, -13.285], [-5.177, -0.601, -12.725], [-8.909, -4.685, -12.653], [-3.949, -5.522, -12.107], [-6.082, -3.505, -12.019], [-3.72, -8.097, -12.037], [-7.9, -1.56, -11.949], [-9.072, -8.512, -11.804], [-2.871, -2.232, -11.558], [-6.403, -7.074, -11.086], [-5.73, -9.746, -10.063], [-7.724, -0.101, -9.96], [-3.622, -0.347, -9.916], [-9.542, -9.898, -9.874], [-2.207, -3.848, -9.708], [-8.159, -5.359, -9.734], [-6.122, -4.053, -9.658], [-4.092, -5.336, -9.694], [-5.869, -8.412, -7.991], [-9.765, -8.416, -7.937], [-7.818, -1.309, -7.847], [-3.903, -7.003, -7.94], [-7.866, -6.957, -7.911], [-5.898, -2.697, -7.74], [-3.899, -1.394, -7.73], [-1.932, -2.693, -7.686], [-7.815, -5.598, -5.906], [-3.899, -5.599, -5.932], [-3.941, 0.048, -5.854], [-0.022, 0.042, -5.879], [-9.824, -9.678, -5.889], [-5.901, -9.663, -5.909], [-5.863, -4.194, -5.871], [-1.927, -4.211, -5.85], [-5.881, -2.772, -3.921], [-1.96, -2.772, -3.921], [-5.881, -8.317, -3.921], [-9.802, -8.317, -3.921], [-7.841, -6.931, -3.921], [-3.921, -6.931, -3.921], [-3.921, -1.386, -3.921], [-7.841, -1.386, -3.921], [-3.921, 0.0, -1.96], [0.0, 0.0, -1.96], [-3.921, -5.545, -1.96], [-7.841, -5.545, -1.96], [-5.881, -4.158, -1.96], [-1.96, -4.158, -1.96], [-5.881, -9.703, -1.96], [-9.802, -9.703, -1.96], [-5.881, -8.317, 0.0], [-9.802, -8.317, 0.0], [-1.96, -2.772, 0.0], [-5.881, -2.772, 0.0], [-3.921, -1.386, 0.0], [-7.841, -1.386, 0.0], [-3.921, -6.931, 0.0], [-7.841, -6.931, 0.0], [-3.921, -5.545, 1.96], [-7.841, -5.545, 1.96], [0.0, 0.0, 1.96], [-3.921, 0.0, 1.96], [-5.881, -9.703, 1.96], [-9.802, -9.703, 1.96], [-1.96, -4.158, 1.96], [-5.881, -4.158, 1.96], [-1.96, -2.772, 3.921], [-5.881, -2.772, 3.921], [-9.802, -8.317, 3.921], [-5.881, -8.317, 3.921], [-3.921, -6.931, 3.921], [-7.841, -6.931, 3.921], [-7.841, -1.386, 3.921], [-3.921, -1.386, 3.921], [-0.016, -0.033, 5.932], [-3.923, -0.014, 5.881], [-7.828, -5.542, 5.88], [-3.928, -5.522, 5.869], [-1.953, -4.128, 5.918], [-5.883, -4.122, 5.89], [-9.814, -9.754, 5.852], [-5.882, -9.736, 5.876], [-3.97, -7.023, 7.732], [-7.792, -7.034, 7.762], [-5.921, -2.68, 7.828], [-9.827, -8.335, 7.764], [-1.97, -2.668, 7.865], [-3.934, -1.292, 7.908], [-5.853, -8.47, 7.905], [-7.846, -1.289, 8.006], [-4.01, -5.585, 9.593], [-2.062, -4.232, 9.644], [-7.935, -5.589, 9.639], [-5.908, -4.153, 9.68], [-7.839, -10.875, 9.856], [-9.608, -9.227, 9.963], [-5.687, -9.675, 10.073], [-7.716, -0.366, 10.342], [-8.888, -7.101, 11.316], [-5.29, -2.697, 11.573], [-5.583, -0.233, 11.548], [-4.126, -6.193, 11.89], [-8.056, -2.25, 11.93], [-2.091, -4.035, 12.04], [-5.906, -8.07, 12.027], [-7.901, -9.826, 12.408], [-6.964, -5.048, 12.602], [-10.976, -8.98, 12.763], [-2.932, -1.31, 12.814], [-4.13, -4.056, 13.269], [-9.896, -6.034, 13.35], [-7.892, -7.769, 13.419], [-7.961, -0.509, 13.77], [-6.093, -2.278, 13.72], [-5.946, -9.71, 13.773], [-5.008, -6.931, 14.678], [-8.898, -3.273, 14.733], [-9.019, -10.746, 14.842], [-4.005, -2.376, 15.455], [-9.9, -7.861, 15.457], [-5.976, -4.201, 15.455], [-7.979, -6.024, 15.462], [-2.041, -0.524, 15.59], [-4.005, -9.736, 15.606], [-3.054, -5.105, 16.406], [-7.038, -1.417, 16.594], [-6.982, -8.803, 16.461], [-6.027, -6.059, 17.36], [-2.11, -2.376, 17.445], [-9.876, -9.691, 17.449], [-3.98, -7.824, 17.379], [-7.919, -4.183, 17.398], [-4.057, -0.548, 17.434], [-5.037, -3.24, 18.279], [-5.036, -10.642, 18.376], [-8.921, -6.939, 18.327], [-4.069, -5.992, 19.24], [-7.971, -2.311, 19.351], [-7.87, -9.788, 19.3], [-5.979, -7.901, 19.275], [-2.039, -4.243, 19.251], [-6.006, -0.497, 19.352], [-6.966, -5.104, 20.182], [-3.002, -1.389, 20.23], [-10.892, -8.811, 20.104]]}, "structure_relaxed_in_r2scan": {"lattice_angstrom": [[-7.841, 0.0, 0.0], [-3.921, -11.089, 0.0], [2.059, 3.151, 36.72]], "species": ["Ir", "Ir", "Ir", "Ir", "Ir", "Ir", "Y", "Y", "Y", "Si", "Ir", "Si", "Ir", "Ir", "Ir", "Ir", "Y", "Y", "Ge", "Si", "Ge", "Ge", "Si", "Si", "Y", "Ge", "Si", "Ge", "Ge", "Ge", "Si", "Ge", "Si", "Si", "Si", "Ge", "Ge", "Ge", "Si", "Ge", "Si", "Si", "Si", "Si", "Si", "Ge", "Ge", "Ge", "Ge", "Si", "Si", "Si", "Si", "Ge", "Ge", "Ge", "Ge", "Si", "Si", "Si", "Si", "Ge", "Ge", "Ge", "Ge", "Si", "Si", "Si", "Si", "Ge", "Ge", "Ge", "Ge", "Si", "Si", "Si", "Si", "Ge", "Ge", "Ge", "Ge", "Si", "Si", "Si", "Si", "Ge", "Ge", "Ge", "Ge", "Si", "Si", "Si", "Si", "Ge", "Ge", "Ge", "Ge", "Ge", "Ge", "Si", "Si", "Si", "Ge", "Si", "Ge", "Si", "Ge", "Si", "Ge", "Si", "Ge", "Ge", "Si", "Ge", "Si", "Ir", "Ge", "Ge", "Si", "Si", "Si", "Y", "Y", "Y", "Ir", "Ir", "Ir", "Ir", "Ir", "Ir", "Y", "Y", "Y", "Ir", "Ir", "Ir", "Ir", "Ir", "Ir", "Y", "Y", "Y", "Ir", "Ir", "Ir", "Ir", "Ir", "Ir", "Y", "Y", "Y", "Ir", "Ir", "Ir", "Ir", "Ir", "Ir", "Y", "Y", "Y"], "cartesian_positions_angstrom": [[-6.194, -7.131, -15.815], [-10.073, -11.078, -15.6], [-2.226, -3.551, -15.483], [-4.164, -1.698, -15.459], [-8.214, -5.44, -15.441], [-4.419, -9.095, -15.362], [-7.079, -2.725, -14.722], [-3.145, -6.378, -14.711], [-7.073, -10.118, -14.7], [-4.08, -11.02, -13.992], [-10.108, -9.159, -13.787], [-5.548, -7.814, -13.666], [-1.958, -1.558, -13.636], [-6.073, -5.408, -13.57], [-7.894, -7.479, -13.575], [-4.032, -3.284, -13.305], [-5.221, -0.584, -12.663], [-8.892, -4.725, -12.623], [-3.966, -5.513, -12.118], [-6.036, -3.55, -12.043], [-3.703, -8.1, -11.986], [-7.909, -1.568, -11.953], [-9.066, -8.457, -11.818], [-2.884, -2.221, -11.548], [-6.387, -7.086, -11.027], [-5.808, -9.772, -10.092], [-7.772, -0.092, -9.964], [-3.664, -0.384, -9.896], [-9.579, -9.894, -9.917], [-2.209, -3.813, -9.698], [-8.175, -5.351, -9.753], [-6.136, -4.036, -9.678], [-4.092, -5.302, -9.702], [-5.895, -8.426, -7.995], [-9.776, -8.422, -7.946], [-7.826, -1.297, -7.846], [-3.927, -7.008, -7.97], [-7.891, -6.94, -7.91], [-5.917, -2.707, -7.739], [-3.922, -1.402, -7.709], [-1.937, -2.681, -7.666], [-7.822, -5.598, -5.899], [-3.91, -5.604, -5.943], [-3.947, 0.055, -5.846], [-0.023, 0.049, -5.877], [-9.828, -9.671, -5.888], [-5.907, -9.656, -5.904], [-5.874, -4.198, -5.874], [-1.936, -4.216, -5.85], [-5.881, -2.772, -3.921], [-1.96, -2.772, -3.921], [-5.881, -8.317, -3.921], [-9.802, -8.317, -3.921], [-7.841, -6.931, -3.921], [-3.921, -6.931, -3.921], [-3.921, -1.386, -3.921], [-7.841, -1.386, -3.921], [-3.921, 0.0, -1.96], [0.0, 0.0, -1.96], [-3.921, -5.545, -1.96], [-7.841, -5.545, -1.96], [-5.881, -4.158, -1.96], [-1.96, -4.158, -1.96], [-5.881, -9.703, -1.96], [-9.802, -9.703, -1.96], [-5.881, -8.317, 0.0], [-9.802, -8.317, 0.0], [-1.96, -2.772, 0.0], [-5.881, -2.772, 0.0], [-3.921, -1.386, 0.0], [-7.841, -1.386, 0.0], [-3.921, -6.931, 0.0], [-7.841, -6.931, 0.0], [-3.921, -5.545, 1.96], [-7.841, -5.545, 1.96], [0.0, 0.0, 1.96], [-3.921, 0.0, 1.96], [-5.881, -9.703, 1.96], [-9.802, -9.703, 1.96], [-1.96, -4.158, 1.96], [-5.881, -4.158, 1.96], [-1.96, -2.772, 3.921], [-5.881, -2.772, 3.921], [-9.802, -8.317, 3.921], [-5.881, -8.317, 3.921], [-3.921, -6.931, 3.921], [-7.841, -6.931, 3.921], [-7.841, -1.386, 3.921], [-3.921, -1.386, 3.921], [-0.007, -0.021, 5.914], [-3.914, -0.007, 5.867], [-7.826, -5.536, 5.874], [-3.925, -5.515, 5.868], [-1.953, -4.122, 5.925], [-5.88, -4.121, 5.887], [-9.806, -9.75, 5.844], [-5.874, -9.732, 5.871], [-3.961, -7.001, 7.746], [-7.785, -7.04, 7.749], [-5.919, -2.682, 7.82], [-9.824, -8.332, 7.749], [-1.955, -2.664, 7.878], [-3.925, -1.292, 7.885], [-5.836, -8.46, 7.894], [-7.835, -1.266, 7.991], [-4.009, -5.579, 9.626], [-2.042, -4.221, 9.668], [-7.942, -5.606, 9.625], [-5.917, -4.146, 9.698], [-7.82, -10.862, 9.791], [-9.653, -9.244, 9.944], [-5.672, -9.673, 10.067], [-7.67, -0.31, 10.285], [-8.905, -7.119, 11.3], [-5.243, -2.706, 11.57], [-5.48, -0.234, 11.502], [-4.113, -6.208, 11.924], [-8.018, -2.137, 11.94], [-2.097, -4.024, 12.065], [-5.928, -8.121, 12.034], [-7.862, -9.82, 12.446], [-6.969, -5.037, 12.588], [-10.956, -9.011, 12.759], [-2.931, -1.319, 12.848], [-4.13, -4.061, 13.318], [-9.871, -6.014, 13.378], [-7.923, -7.763, 13.413], [-7.988, -0.538, 13.891], [-6.09, -2.289, 13.694], [-5.94, -9.746, 13.812], [-5.019, -6.931, 14.645], [-8.919, -3.297, 14.727], [-9.032, -10.767, 14.849], [-4.024, -2.371, 15.478], [-9.911, -7.883, 15.469], [-6.031, -4.208, 15.451], [-7.95, -6.045, 15.48], [-2.058, -0.542, 15.65], [-4.028, -9.717, 15.633], [-3.052, -5.124, 16.373], [-7.055, -1.44, 16.587], [-7.007, -8.794, 16.44], [-6.036, -6.062, 17.381], [-2.167, -2.397, 17.479], [-9.887, -9.67, 17.465], [-3.979, -7.806, 17.378], [-7.918, -4.173, 17.393], [-4.097, -0.575, 17.462], [-5.049, -3.273, 18.286], [-5.057, -10.648, 18.383], [-8.921, -6.92, 18.342], [-4.061, -6.014, 19.233], [-7.98, -2.318, 19.318], [-7.878, -9.77, 19.255], [-5.996, -7.901, 19.252], [-2.045, -4.256, 19.252], [-6.03, -0.502, 19.318], [-6.948, -5.088, 20.211], [-3.049, -1.386, 20.244], [-10.91, -8.809, 20.122]]}}, {"contact_face": "(100)", "contact_strains_percent": [4.0, -1.9], "area_angstrom2": 87.0, "formula": "Ge56Ir36Si56Y22", "electron_barrier_eV": 0.63, "hole_barrier_eV": 0.4, "interface_energy_J_per_m2": 0.12, "rough_electron_barriers_at_the_semiconductors_upper_and_lower_faces_from_the_field_in_its_middle_eV": [0.71, 0.56], "k_mesh": [6, 2, 1], "largest_force_eV_per_angstrom": 0.11, "relaxation_settled": true, "thickest_mixed_layer_angstrom": 1.5, "contact_atoms": 58, "contact_atoms_over_3.6_angstrom_from_the_semiconductors": 30, "structure_from_the_learned_potential": {"lattice_angstrom": [[0.0, 5.545, 0.0], [-15.682, 0.0, 0.0], [-6.967, 1.668, 38.958]], "species": ["Ir", "Ir", "Ir", "Ir", "Ir", "Ir", "Y", "Y", "Y", "Si", "Ir", "Ir", "Ir", "Ir", "Ir", "Y", "Y", "Y", "Si", "Si", "Ge", "Ge", "Ge", "Si", "Ge", "Ge", "Si", "Si", "Si", "Ge", "Si", "Ge", "Ge", "Ge", "Ge", "Si", "Ge", "Si", "Ge", "Ge", "Si", "Si", "Si", "Si", "Si", "Si", "Ge", "Ge", "Ge", "Ge", "Si", "Si", "Si", "Si", "Ge", "Ge", "Ge", "Ge", "Si", "Si", "Si", "Si", "Ge", "Ge", "Ge", "Ge", "Si", "Si", "Si", "Si", "Ge", "Ge", "Ge", "Ge", "Si", "Si", "Si", "Si", "Ge", "Ge", "Ge", "Ge", "Si", "Si", "Si", "Si", "Ge", "Ge", "Ge", "Ge", "Si", "Si", "Si", "Si", "Ge", "Ge", "Ge", "Ge", "Si", "Si", "Si", "Si", "Ge", "Ge", "Ge", "Ge", "Si", "Ge", "Ge", "Ge", "Si", "Si", "Ge", "Si", "Ge", "Si", "Si", "Ge", "Si", "Ge", "Si", "Ge", "Y", "Ir", "Si", "Ge", "Ge", "Ge", "Si", "Si", "Si", "Y", "Y", "Y", "Ir", "Ir", "Ir", "Ir", "Ir", "Ir", "Y", "Y", "Y", "Ir", "Ir", "Ir", "Ir", "Ir", "Ir", "Y", "Y", "Y", "Ir", "Ir", "Ir", "Ir", "Ir", "Ir", "Y", "Y", "Y", "Ir", "Ir", "Ir", "Ir", "Ir", "Ir", "Y", "Y", "Y"], "cartesian_positions_angstrom": [[-14.929, 4.527, -17.572], [-9.686, 1.873, -17.449], [-4.398, 4.57, -17.497], [-9.677, 4.666, -17.435], [-4.388, 1.742, -17.484], [-14.958, 1.827, -17.541], [-1.869, 3.131, -16.885], [-7.011, 3.201, -16.687], [-12.323, 3.207, -16.728], [-0.491, 0.354, -16.106], [-2.807, 0.281, -15.706], [-11.034, 0.501, -15.498], [-8.362, 0.521, -15.453], [-5.509, 0.405, -15.342], [-13.927, 0.446, -15.307], [-9.686, 3.394, -14.675], [-15.086, 3.319, -14.726], [-4.257, 3.176, -14.679], [-7.019, 4.621, -14.092], [-12.385, 4.632, -14.118], [-6.888, 1.986, -13.964], [-12.48, 2.004, -13.996], [-1.759, 1.718, -13.86], [-3.918, 0.383, -13.606], [-9.747, 0.648, -13.34], [-15.194, 0.666, -13.212], [-13.728, 2.555, -11.873], [-5.924, 2.703, -11.821], [-9.787, 2.697, -11.786], [-7.82, 4.194, -11.791], [-1.993, 2.884, -11.785], [-3.97, 4.247, -11.779], [-11.788, 4.133, -11.783], [-15.617, 4.176, -11.748], [-1.953, 1.396, -9.852], [-7.846, 5.572, -9.836], [-5.865, 1.376, -9.821], [-11.74, 5.551, -9.842], [-9.794, 1.411, -9.772], [-13.715, 1.356, -9.792], [-3.918, 5.549, -9.786], [-15.669, 5.525, -9.783], [-5.882, 2.778, -7.863], [-1.957, 2.747, -7.854], [-13.711, 2.781, -7.857], [-9.798, 2.794, -7.826], [-7.834, 4.174, -7.868], [-11.754, 4.175, -7.861], [-3.908, 4.145, -7.839], [-0.006, 4.144, -7.826], [-11.761, 0.004, -5.886], [-7.836, 0.001, -5.889], [-3.922, -0.002, -5.882], [0.004, -0.0, -5.878], [-13.717, 1.391, -5.89], [-9.796, 1.387, -5.879], [-5.878, 1.391, -5.892], [-1.959, 1.377, -5.88], [-9.802, 2.772, -3.921], [-5.881, 2.772, -3.921], [-1.96, 2.772, -3.921], [-13.722, 2.772, -3.921], [-11.762, 4.158, -3.921], [-7.841, 4.158, -3.921], [-3.921, 4.158, -3.921], [0.0, 4.158, -3.921], [-7.841, 0.0, -1.96], [-3.921, 0.0, -1.96], [0.0, 0.0, -1.96], [-11.762, 0.0, -1.96], [-9.802, 1.386, -1.96], [-5.881, 1.386, -1.96], [-1.96, 1.386, -1.96], [-13.722, 1.386, -1.96], [-5.881, 2.772, 0.0], [-1.96, 2.772, 0.0], [-13.722, 2.772, 0.0], [-9.802, 2.772, 0.0], [-7.841, 4.158, 0.0], [-3.921, 4.158, 0.0], [0.0, 4.158, 0.0], [-11.762, 4.158, 0.0], [-3.921, 0.0, 1.96], [0.0, 0.0, 1.96], [-11.762, 0.0, 1.96], [-7.841, 0.0, 1.96], [-5.881, 1.386, 1.96], [-1.96, 1.386, 1.96], [-13.722, 1.386, 1.96], [-9.802, 1.386, 1.96], [-1.96, 2.772, 3.921], [-13.722, 2.772, 3.921], [-9.802, 2.772, 3.921], [-5.881, 2.772, 3.921], [-3.921, 4.158, 3.921], [0.0, 4.158, 3.921], [-11.762, 4.158, 3.921], [-7.841, 4.158, 3.921], [0.008, 0.037, 5.841], [-11.783, -0.057, 5.968], [-7.852, 0.022, 5.865], [-3.907, -0.004, 5.885], [-1.976, 1.386, 5.849], [-13.704, 1.398, 5.95], [-9.83, 1.356, 5.875], [-5.862, 1.379, 5.852], [-5.848, 2.892, 7.704], [-15.698, 4.146, 7.723], [-7.858, 4.137, 7.781], [-3.869, 4.227, 7.898], [-1.966, 2.751, 7.812], [-9.786, 2.697, 7.858], [-11.777, 4.052, 7.978], [-13.822, 2.683, 8.031], [-5.886, 1.522, 9.592], [-0.316, 5.218, 9.806], [-7.665, 5.486, 9.742], [-1.924, 1.507, 9.874], [-3.975, 0.145, 9.87], [-9.474, 1.422, 9.874], [-11.317, 5.275, 10.071], [-14.616, 1.741, 10.201], [-11.751, 2.487, 11.031], [-0.775, 3.353, 11.187], [-6.043, 2.41, 11.809], [-7.641, 4.833, 12.07], [-4.591, 4.813, 12.078], [-12.882, 5.088, 12.12], [-10.214, 4.834, 12.27], [-2.136, 4.8, 12.459], [-15.325, 4.921, 12.492], [-3.227, 2.087, 12.813], [-8.849, 2.093, 12.935], [-14.245, 2.181, 13.116], [-6.1, 0.792, 13.499], [-11.446, 0.827, 13.702], [-11.466, 3.495, 13.79], [-0.94, 0.737, 13.959], [-6.189, 3.556, 13.849], [-0.935, 3.484, 14.122], [-3.586, 4.885, 14.98], [-8.796, 4.885, 14.894], [-13.97, 4.921, 15.081], [-7.484, 2.048, 15.651], [-10.12, 2.109, 15.673], [-4.871, 2.098, 15.677], [-12.715, 2.135, 15.79], [-2.282, 2.074, 15.857], [-15.34, 2.065, 15.95], [-0.965, 4.903, 16.85], [-11.377, 4.872, 16.768], [-6.191, 4.887, 16.697], [-13.973, 0.716, 17.762], [-8.808, 0.703, 17.562], [-3.614, 0.724, 17.699], [-14.014, 3.483, 17.744], [-8.779, 3.459, 17.56], [-3.584, 3.47, 17.688], [-0.971, 2.134, 18.7], [-11.446, 2.078, 18.564], [-6.16, 2.094, 18.504], [-12.702, 4.813, 19.643], [-7.481, 4.857, 19.434], [-2.264, 4.912, 19.593], [-15.335, 4.924, 19.621], [-10.122, 4.827, 19.478], [-4.898, 4.825, 19.513], [-13.991, 2.098, 20.58], [-8.818, 2.052, 20.248], [-3.626, 2.101, 20.552]]}, "structure_relaxed_in_r2scan": {"lattice_angstrom": [[0.0, 5.545, 0.0], [-15.682, 0.0, 0.0], [-6.974, 1.655, 38.897]], "species": ["Ir", "Ir", "Ir", "Ir", "Ir", "Ir", "Y", "Y", "Y", "Si", "Ir", "Ir", "Ir", "Ir", "Ir", "Y", "Y", "Y", "Si", "Si", "Ge", "Ge", "Ge", "Si", "Ge", "Ge", "Si", "Si", "Si", "Ge", "Si", "Ge", "Ge", "Ge", "Ge", "Si", "Ge", "Si", "Ge", "Ge", "Si", "Si", "Si", "Si", "Si", "Si", "Ge", "Ge", "Ge", "Ge", "Si", "Si", "Si", "Si", "Ge", "Ge", "Ge", "Ge", "Si", "Si", "Si", "Si", "Ge", "Ge", "Ge", "Ge", "Si", "Si", "Si", "Si", "Ge", "Ge", "Ge", "Ge", "Si", "Si", "Si", "Si", "Ge", "Ge", "Ge", "Ge", "Si", "Si", "Si", "Si", "Ge", "Ge", "Ge", "Ge", "Si", "Si", "Si", "Si", "Ge", "Ge", "Ge", "Ge", "Si", "Si", "Si", "Si", "Ge", "Ge", "Ge", "Ge", "Si", "Ge", "Ge", "Ge", "Si", "Si", "Ge", "Si", "Ge", "Si", "Si", "Ge", "Si", "Ge", "Si", "Ge", "Y", "Ir", "Si", "Ge", "Ge", "Ge", "Si", "Si", "Si", "Y", "Y", "Y", "Ir", "Ir", "Ir", "Ir", "Ir", "Ir", "Y", "Y", "Y", "Ir", "Ir", "Ir", "Ir", "Ir", "Ir", "Y", "Y", "Y", "Ir", "Ir", "Ir", "Ir", "Ir", "Ir", "Y", "Y", "Y", "Ir", "Ir", "Ir", "Ir", "Ir", "Ir", "Y", "Y", "Y"], "cartesian_positions_angstrom": [[-14.942, 4.48, -17.539], [-9.699, 1.95, -17.413], [-4.407, 4.523, -17.493], [-9.66, 4.651, -17.437], [-4.414, 1.739, -17.489], [-14.958, 1.832, -17.52], [-1.879, 3.116, -16.865], [-7.004, 3.212, -16.639], [-12.326, 3.243, -16.68], [-0.488, 0.339, -16.091], [-2.8, 0.301, -15.714], [-11.028, 0.481, -15.552], [-8.379, 0.497, -15.508], [-5.502, 0.369, -15.396], [-13.955, 0.41, -15.298], [-9.685, 3.385, -14.632], [-15.066, 3.294, -14.682], [-4.273, 3.209, -14.634], [-7.03, 4.677, -14.066], [-12.364, 4.672, -14.087], [-6.9, 1.946, -13.978], [-12.452, 1.963, -14.013], [-1.773, 1.663, -13.848], [-3.98, 0.427, -13.582], [-9.743, 0.613, -13.298], [-15.194, 0.668, -13.168], [-13.723, 2.519, -11.857], [-5.925, 2.668, -11.829], [-9.803, 2.703, -11.771], [-7.805, 4.177, -11.778], [-1.993, 2.907, -11.805], [-3.976, 4.27, -11.794], [-11.828, 4.119, -11.761], [-15.607, 4.19, -11.725], [-1.955, 1.41, -9.864], [-7.853, 5.57, -9.819], [-5.868, 1.37, -9.816], [-11.744, 5.556, -9.82], [-9.798, 1.413, -9.765], [-13.722, 1.36, -9.763], [-3.918, 5.553, -9.779], [-15.676, 5.532, -9.749], [-5.882, 2.779, -7.865], [-1.961, 2.75, -7.853], [-13.713, 2.786, -7.84], [-9.798, 2.791, -7.818], [-7.838, 4.172, -7.86], [-11.753, 4.173, -7.852], [-3.909, 4.146, -7.839], [-0.013, 4.144, -7.81], [-11.76, 0.005, -5.883], [-7.835, 0.003, -5.886], [-3.923, -0.002, -5.882], [0.001, 0.002, -5.87], [-13.718, 1.391, -5.883], [-9.797, 1.386, -5.874], [-5.879, 1.394, -5.893], [-1.963, 1.378, -5.882], [-9.802, 2.772, -3.921], [-5.881, 2.772, -3.921], [-1.96, 2.772, -3.921], [-13.722, 2.772, -3.921], [-11.762, 4.158, -3.921], [-7.841, 4.158, -3.921], [-3.921, 4.158, -3.921], [0.0, 4.158, -3.921], [-7.841, 0.0, -1.96], [-3.921, 0.0, -1.96], [0.0, 0.0, -1.96], [-11.762, 0.0, -1.96], [-9.802, 1.386, -1.96], [-5.881, 1.386, -1.96], [-1.96, 1.386, -1.96], [-13.722, 1.386, -1.96], [-5.881, 2.772, 0.0], [-1.96, 2.772, 0.0], [-13.722, 2.772, 0.0], [-9.802, 2.772, 0.0], [-7.841, 4.158, 0.0], [-3.921, 4.158, 0.0], [0.0, 4.158, 0.0], [-11.762, 4.158, 0.0], [-3.921, 0.0, 1.96], [0.0, 0.0, 1.96], [-11.762, 0.0, 1.96], [-7.841, 0.0, 1.96], [-5.881, 1.386, 1.96], [-1.96, 1.386, 1.96], [-13.722, 1.386, 1.96], [-9.802, 1.386, 1.96], [-1.96, 2.772, 3.921], [-13.722, 2.772, 3.921], [-9.802, 2.772, 3.921], [-5.881, 2.772, 3.921], [-3.921, 4.158, 3.921], [0.0, 4.158, 3.921], [-11.762, 4.158, 3.921], [-7.841, 4.158, 3.921], [0.007, 0.034, 5.839], [-11.769, -0.04, 5.946], [-7.832, 0.024, 5.864], [-3.888, 0.008, 5.881], [-1.962, 1.405, 5.865], [-13.702, 1.4, 5.946], [-9.811, 1.358, 5.87], [-5.848, 1.378, 5.846], [-5.832, 2.87, 7.707], [-15.676, 4.164, 7.746], [-7.83, 4.139, 7.781], [-3.867, 4.233, 7.893], [-1.953, 2.77, 7.829], [-9.755, 2.705, 7.839], [-11.733, 4.081, 7.962], [-13.775, 2.721, 7.984], [-5.879, 1.524, 9.61], [-0.239, 5.319, 9.805], [-7.667, 5.501, 9.728], [-1.929, 1.494, 9.874], [-3.984, 0.131, 9.869], [-9.461, 1.45, 9.875], [-11.25, 5.255, 10.076], [-14.589, 1.824, 10.14], [-11.766, 2.477, 11.033], [-0.778, 3.404, 11.086], [-6.109, 2.463, 11.796], [-7.61, 4.843, 12.06], [-4.626, 4.806, 12.084], [-12.866, 5.09, 12.091], [-10.231, 4.838, 12.272], [-2.155, 4.784, 12.427], [-15.36, 4.928, 12.462], [-3.225, 2.082, 12.737], [-8.865, 2.102, 12.956], [-14.292, 2.176, 13.051], [-6.111, 0.83, 13.49], [-11.456, 0.834, 13.713], [-11.477, 3.469, 13.773], [-0.996, 0.724, 13.969], [-6.198, 3.568, 13.898], [-0.955, 3.46, 14.091], [-3.604, 4.876, 14.943], [-8.817, 4.883, 14.85], [-13.978, 4.912, 15.0], [-7.504, 2.049, 15.661], [-10.148, 2.046, 15.656], [-4.861, 1.993, 15.659], [-12.759, 2.187, 15.754], [-2.328, 2.124, 15.827], [-15.352, 1.971, 15.886], [-0.992, 4.897, 16.802], [-11.407, 4.854, 16.706], [-6.202, 4.865, 16.649], [-14.014, 0.732, 17.747], [-8.834, 0.683, 17.543], [-3.631, 0.766, 17.744], [-14.014, 3.46, 17.714], [-8.788, 3.444, 17.516], [-3.624, 3.414, 17.726], [-0.982, 2.155, 18.674], [-11.458, 2.061, 18.533], [-6.206, 2.069, 18.507], [-12.732, 4.748, 19.586], [-7.5, 4.808, 19.372], [-2.279, 4.922, 19.534], [-15.356, 4.971, 19.56], [-10.146, 4.839, 19.425], [-4.95, 4.826, 19.448], [-14.014, 2.092, 20.58], [-8.856, 2.034, 20.247], [-3.643, 2.119, 20.57]]}}, {"contact_face": "(110)", "contact_strains_percent": [4.0, 4.0], "area_angstrom2": 43.5, "formula": "Ge24Ir23Si26Y12", "electron_barrier_eV": 0.67, "hole_barrier_eV": 0.37, "interface_energy_J_per_m2": 0.15, "rough_electron_barriers_at_the_semiconductors_upper_and_lower_faces_from_the_field_in_its_middle_eV": [0.56, 0.77], "depth_of_the_deepest_atom_whose_bonding_differs_from_the_bulks_angstrom": 4.6, "k_mesh": [6, 4, 1], "largest_force_eV_per_angstrom": 0.074, "relaxation_settled": true, "thickest_mixed_layer_angstrom": 2.7, "contact_atoms": 35, "contact_atoms_over_3.6_angstrom_from_the_semiconductors": 18, "structure_from_the_learned_potential": {"lattice_angstrom": [[0.0, 5.545, 0.0], [-7.841, 0.0, 0.0], [0.779, 1.654, 38.314]], "species": ["Y", "Ir", "Ir", "Y", "Ir", "Ir", "Si", "Si", "Y", "Ir", "Ir", "Ge", "Ge", "Si", "Si", "Ge", "Ge", "Ge", "Ge", "Si", "Si", "Si", "Si", "Ge", "Ge", "Si", "Si", "Ge", "Ge", "Si", "Si", "Ge", "Ge", "Si", "Si", "Ge", "Ge", "Si", "Si", "Ge", "Ge", "Si", "Si", "Ge", "Ge", "Si", "Si", "Ge", "Ge", "Ge", "Si", "Ge", "Ge", "Y", "Si", "Ir", "Ge", "Si", "Si", "Si", "Si", "Ir", "Y", "Ir", "Y", "Ir", "Ir", "Ir", "Y", "Ir", "Y", "Ir", "Ir", "Y", "Ir", "Y", "Ir", "Ir", "Ir", "Y", "Ir", "Y", "Ir", "Ir", "Ir"], "cartesian_positions_angstrom": [[-3.749, 5.287, -15.248], [-0.828, 1.199, -15.216], [-0.862, 4.068, -15.184], [-5.811, 2.637, -15.012], [-6.55, 5.444, -13.867], [-2.976, 2.376, -13.844], [-0.519, 2.706, -13.354], [-4.621, 1.038, -12.776], [-1.517, 0.046, -12.55], [-4.31, 4.322, -12.147], [-6.615, 1.957, -11.96], [-6.71, 4.338, -11.631], [-2.309, 2.971, -11.501], [-4.037, 5.375, -10.02], [-7.735, 0.125, -9.838], [-2.072, 1.271, -9.731], [-5.775, 1.499, -9.701], [-0.013, 4.169, -7.9], [-3.904, 4.166, -7.896], [-1.966, 2.74, -7.845], [-5.87, 2.834, -7.77], [-3.909, -0.009, -5.913], [-0.008, -0.021, -5.904], [-5.882, 1.373, -5.872], [-1.953, 1.382, -5.867], [-1.96, 2.772, -3.921], [-5.881, 2.772, -3.921], [-3.921, 4.158, -3.921], [0.0, 4.158, -3.921], [0.0, 0.0, -1.96], [-3.921, 0.0, -1.96], [-1.96, 1.386, -1.96], [-5.881, 1.386, -1.96], [-5.881, 2.772, 0.0], [-1.96, 2.772, 0.0], [0.0, 4.158, 0.0], [-3.921, 4.158, 0.0], [-3.921, 0.0, 1.96], [0.0, 0.0, 1.96], [-5.881, 1.386, 1.96], [-1.96, 1.386, 1.96], [-1.96, 2.772, 3.921], [-5.881, 2.772, 3.921], [-3.921, 4.158, 3.921], [0.0, 4.158, 3.921], [0.003, 0.032, 5.828], [-3.889, -0.052, 5.966], [-1.942, 1.396, 5.929], [-5.81, 1.391, 5.909], [-0.369, 3.652, 7.193], [-6.066, 2.827, 7.899], [-4.164, 4.438, 8.214], [-1.797, 1.278, 8.512], [-6.872, 0.217, 9.133], [-1.744, 4.4, 8.984], [-2.944, 2.722, 10.147], [-6.715, 3.156, 10.34], [-4.164, 0.634, 10.257], [-0.861, 1.806, 10.865], [-1.944, 4.228, 11.723], [-6.019, 1.316, 11.743], [-0.191, 0.15, 12.44], [-5.02, 4.198, 12.657], [-0.035, 2.966, 12.831], [-2.991, 1.438, 12.927], [-5.851, 1.47, 14.039], [-2.107, 4.284, 14.071], [-4.019, 2.895, 15.366], [-6.923, 4.3, 15.37], [-4.025, 0.059, 15.402], [-0.933, 1.508, 15.366], [-5.977, 1.501, 16.651], [-2.007, 4.236, 16.659], [-3.048, 1.482, 17.92], [-0.056, 2.898, 17.956], [-4.94, 4.256, 17.976], [-0.07, 0.099, 17.953], [-2.026, 4.261, 19.25], [-5.937, 1.489, 19.238], [-6.94, 4.266, 20.565], [-4.005, 0.076, 20.539], [-1.031, 1.507, 20.455], [-4.0, 2.889, 20.556], [-5.945, 1.456, 21.829], [-2.018, 4.265, 21.83]]}, "structure_relaxed_in_r2scan": {"lattice_angstrom": [[0.0, 5.545, 0.0], [-7.841, 0.0, 0.0], [0.843, 1.663, 38.258]], "species": ["Y", "Ir", "Ir", "Y", "Ir", "Ir", "Si", "Si", "Y", "Ir", "Ir", "Ge", "Ge", "Si", "Si", "Ge", "Ge", "Ge", "Ge", "Si", "Si", "Si", "Si", "Ge", "Ge", "Si", "Si", "Ge", "Ge", "Si", "Si", "Ge", "Ge", "Si", "Si", "Ge", "Ge", "Si", "Si", "Ge", "Ge", "Si", "Si", "Ge", "Ge", "Si", "Si", "Ge", "Ge", "Ge", "Si", "Ge", "Ge", "Y", "Si", "Ir", "Ge", "Si", "Si", "Si", "Si", "Ir", "Y", "Ir", "Y", "Ir", "Ir", "Ir", "Y", "Ir", "Y", "Ir", "Ir", "Y", "Ir", "Y", "Ir", "Ir", "Ir", "Y", "Ir", "Y", "Ir", "Ir", "Ir"], "cartesian_positions_angstrom": [[-3.752, 5.246, -15.203], [-0.862, 1.164, -15.225], [-0.879, 4.066, -15.197], [-5.844, 2.615, -15.003], [-6.56, 5.402, -13.859], [-3.012, 2.35, -13.82], [-0.573, 2.698, -13.381], [-4.661, 1.032, -12.753], [-1.494, 0.053, -12.514], [-4.322, 4.322, -12.121], [-6.652, 1.977, -11.996], [-6.701, 4.334, -11.604], [-2.324, 2.986, -11.491], [-4.035, 5.363, -10.002], [-7.733, 0.102, -9.812], [-2.077, 1.271, -9.722], [-5.759, 1.482, -9.743], [-0.015, 4.17, -7.875], [-3.903, 4.172, -7.886], [-1.968, 2.742, -7.824], [-5.865, 2.823, -7.809], [-3.907, -0.0, -5.904], [-0.005, -0.011, -5.89], [-5.881, 1.382, -5.886], [-1.952, 1.383, -5.858], [-1.96, 2.772, -3.921], [-5.881, 2.772, -3.921], [-3.921, 4.158, -3.921], [0.0, 4.158, -3.921], [0.0, 0.0, -1.96], [-3.921, 0.0, -1.96], [-1.96, 1.386, -1.96], [-5.881, 1.386, -1.96], [-5.881, 2.772, 0.0], [-1.96, 2.772, 0.0], [0.0, 4.158, 0.0], [-3.921, 4.158, 0.0], [-3.921, 0.0, 1.96], [0.0, 0.0, 1.96], [-5.881, 1.386, 1.96], [-1.96, 1.386, 1.96], [-1.96, 2.772, 3.921], [-5.881, 2.772, 3.921], [-3.921, 4.158, 3.921], [0.0, 4.158, 3.921], [-0.021, 0.022, 5.837], [-3.875, -0.058, 5.954], [-1.948, 1.422, 5.934], [-5.811, 1.366, 5.913], [-0.373, 3.62, 7.184], [-6.032, 2.892, 7.847], [-4.099, 4.492, 8.222], [-1.792, 1.266, 8.532], [-6.863, 0.182, 9.093], [-1.734, 4.376, 9.006], [-2.929, 2.697, 10.189], [-6.622, 3.047, 10.23], [-4.207, 0.689, 10.251], [-0.815, 1.811, 10.886], [-1.902, 4.192, 11.71], [-6.068, 1.262, 11.771], [-0.224, 0.13, 12.446], [-5.055, 4.161, 12.54], [0.001, 2.957, 12.894], [-2.997, 1.428, 12.916], [-5.783, 1.5, 14.04], [-2.08, 4.254, 14.07], [-4.026, 2.937, 15.384], [-6.886, 4.312, 15.333], [-4.016, 0.019, 15.403], [-0.9, 1.507, 15.328], [-5.972, 1.527, 16.638], [-1.973, 4.21, 16.643], [-3.04, 1.471, 17.862], [-0.04, 2.872, 17.928], [-4.965, 4.239, 17.972], [-0.049, 0.093, 17.967], [-2.013, 4.29, 19.216], [-5.923, 1.402, 19.229], [-6.935, 4.264, 20.561], [-3.971, 0.072, 20.479], [-1.048, 1.508, 20.434], [-3.972, 2.874, 20.518], [-5.917, 1.507, 21.78], [-2.013, 4.226, 21.788]]}}], "notes_on_the_results": {"notes": ["in 2 of its 3 cells the two crystals have mixed, so the interface isn't abrupt: the barrier there is that of the mixed layer found, and not of the contact's own crystal and face, and the interface energy includes the heat of that reaction, as far as this thin cell and short search let it go", "the search could add or remove atoms at the chemical potentials given, as if from a reservoir, and the interface energy includes what that gained; had the two crystals been their only source, with pure elements left over, the same cells would give 0.48 J/m², or less if those elements reacted in turn"]}, "run_times": ["structure search with the learned potential PET-MAD, 3 runs (85 to 170 atoms): 537 to 1,044 s each on 16 vCPUs (AMD EPYC).", "r²SCAN relaxation in our DFT code, 3 runs (85 to 170 atoms): 76 to 337 s each on 16 vCPUs (AMD EPYC).", "r²SCAN single point in our DFT code (160 atoms): 1,535 s on 16 vCPUs (Intel Xeon).", "r²SCAN single point in our DFT code (170 atoms): 135 s on 60 vCPUs (Intel Xeon).", "r²SCAN single point in our DFT code (85 atoms): 127 s on 16 vCPUs (AMD EPYC)."]}